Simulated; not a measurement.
{"formula": "Ba2V4Te3O18", "space_group": "C2/c", "property": "the gap in a hybrid made for molecules, with unscreened exchange at long range", "method": {"name": "a long-range corrected hybrid, starting from the crystal as relaxed in r²SCAN", "program": "dft", "settings": {"hybrid": "LC-wPBE"}, "run_in": "LC-ωPBE", "as_run": ["The DFT code calculated the crystal as relaxed in r²SCAN, with no atom moved, in LC-ωPBE, which has no exact exchange at short range and 100% at long range, on PBE."], "in_general": "CAM-B3LYP (Yanai et al., 2004) and LC-ωPBE (Vydrov and Scuseria, 2006) lack a crystal's screening. Spin–orbit coupling and zero-point motion are left out. Allowing for those, in our tests CAM-B3LYP's gaps were 1 to 3 eV too wide in semiconductors and main-group oxides, and LC-ωPBE's 4 to 5, reaching 5 and 7 with partly filled d shells. CAM-B3LYP was within about 1 eV in alkali halides and alkaline-earth fluorides. The DFT code gives the levels and the moments. Our own scripts find the band edges, taking levels between the k-mesh's points from a like hybrid of shorter range."}, "notes": ["The DFT code calculated the crystal as relaxed in r²SCAN, with no atom moved, in LC-ωPBE, which has no exact exchange at short range and 100% at long range, on PBE."], "structure": {"cell": {"a": 19.897, "b": 5.672, "c": 14.824, "beta": 99.09}, "sites": [["Ba", "8f", 0.1648, 0.0761, 0.2937], ["V", "8f", 0.0169, 0.1014, 0.101], ["V", "8f", 0.2264, 0.0269, 0.0881], ["Te", "4e", 0, 0.635, 0.25], ["Te", "8f", 0.1102, 0.3965, 0.9681], ["O", "8f", 0.0264, 0.1814, 0.9822], ["O", "8f", 0.0442, 0.1438, 0.6848], ["O", "8f", 0.054, 0.2205, 0.3764], ["O", "8f", 0.0793, 0.278, 0.1483], ["O", "8f", 0.0909, 0.3157, 0.843], ["O", "8f", 0.167, 0.1209, 0.9872], ["O", "8f", 0.1962, 0.1863, 0.6443], ["O", "8f", 0.1942, 0.4258, 0.4359], ["O", "8f", 0.2371, 0.252, 0.1593]], "relaxed_in": "r²SCAN", "starting_structure": "a measured one from the Crystallography Open Database"}, "values": {"band_gap_by_LC-ωPBE_in_eV": 9.44}, "notes_on_the_results": {"notes": ["Band gap (LC-ωPBE): 9.44 eV, indirect, from the zone-boundary point k = (0.5, 0.5, 0) to a point near k = (0, 0.14, 0). The least direct gap is 9.49 eV, at the zone-boundary point k = (0.5, 0.5, 0). r²SCAN's own gap is 3.20 eV, and its least direct gap is 3.23 eV. Here k is in the reciprocal axes of the conventional cell."]}, "run_times": {"this_calculation": ["LC-ωPBE single point (54 atoms, 10 k-points): 3.9 min on 32 vCPUs (AMD EPYC).", "The DFT code, double-range-separated hybrid single point with band energies (54 atoms, 10 k-points, bands at 5 k-points): 5.7 min on 32 vCPUs (AMD EPYC).", "Together these used 5.1 vCPU-hours."]}}